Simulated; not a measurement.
{"formula": "Pb2ZrTiO6", "space_group": "R3", "property": "electric field gradients and quadrupole couplings", "method": {"name": "r²SCAN", "program": "dft", "known_error": "In our tests on 74 crystals, 83 quadrupole couplings of various elements lay typically 10% from the measured ones, and within 25% four times in five, though small ones can be far off."}, "notes": ["The gradients are for atoms at rest. Vzz is the tensor's principal value of largest size. A coupling is the size of eQVzz/h, for the isotope's tabulated quadrupole moment Q (Stone, IAEA, INDC(NDS)-0833, 2021). A site's number counts its element's sites in the structure's order.", "Spin–orbit coupling is left out, which can move the gradients at and beside Pb. In our tests it moved some heavy elements' by next to nothing, and Bi's in Bi₂Se₃ by over half.", "We haven't compared a gradient at Pb1, Pb2, Pb3 and Pb4 with measurement, so the known error doesn't cover it.", "The remaining notes are on the crystal's structure and ground state.", "In a wide-gap oxide of Ti, V, Nb, Ta, Mo or W, the gap in r²SCAN is typically 0 to 15% below the measured edge of absorption, by our tests.", "With spin–orbit coupling a gap in r²SCAN is usually too narrow, so it needn't be nearer the real one than the gap without."], "caution": "Some of these results are doubtful; see the notes after them.", "values": {"sites": {"Pb1": {"Vzz_1e21_V_per_m2": -22.5, "asymmetry": 0.0}, "Pb2": {"Vzz_1e21_V_per_m2": -16.7, "asymmetry": 0.0}, "Pb3": {"Vzz_1e21_V_per_m2": -17.1, "asymmetry": 0.2}, "Pb4": {"Vzz_1e21_V_per_m2": -23.2, "asymmetry": 0.21}, "Zr1": {"Vzz_1e21_V_per_m2": 2.57, "asymmetry": 0.0, "isotope": "91Zr", "quadrupole_coupling_size_MHz": 10.9, "highest_NQR_line_MHz": 3.28}, "Zr2": {"Vzz_1e21_V_per_m2": -8.16, "asymmetry": 0.44, "isotope": "91Zr", "quadrupole_coupling_size_MHz": 34.7, "highest_NQR_line_MHz": 10.1}, "Ti1": {"Vzz_1e21_V_per_m2": 3.36, "asymmetry": 0.0, "Vzz_axis": "along c", "isotope": "49Ti", "quadrupole_coupling_size_MHz": 20.0, "highest_NQR_line_MHz": 4.29}, "Ti2": {"Vzz_1e21_V_per_m2": 4.29, "asymmetry": 0.21, "Vzz_axis": "at 25° to its shortest bond (to O)", "isotope": "49Ti", "quadrupole_coupling_size_MHz": 25.6, "highest_NQR_line_MHz": 5.47}, "O1": {"Vzz_1e21_V_per_m2": -1.82, "asymmetry": 0.59, "isotope": "17O", "quadrupole_coupling_size_MHz": 1.13, "highest_NQR_line_MHz": 0.319}, "O2": {"Vzz_1e21_V_per_m2": 1.13, "asymmetry": 0.53, "isotope": "17O", "quadrupole_coupling_size_MHz": 0.697, "highest_NQR_line_MHz": 0.199}, "O3": {"Vzz_1e21_V_per_m2": 1.6, "asymmetry": 0.74, "isotope": "17O", "quadrupole_coupling_size_MHz": 0.991, "highest_NQR_line_MHz": 0.274}, "O4": {"Vzz_1e21_V_per_m2": 1.79, "asymmetry": 0.93, "isotope": "17O", "quadrupole_coupling_size_MHz": 1.11, "highest_NQR_line_MHz": 0.297}, "O5": {"Vzz_1e21_V_per_m2": -1.55, "asymmetry": 0.44, "isotope": "17O", "quadrupole_coupling_size_MHz": 0.962, "highest_NQR_line_MHz": 0.279}, "O6": {"Vzz_1e21_V_per_m2": -0.9, "asymmetry": 0.42, "isotope": "17O", "quadrupole_coupling_size_MHz": 0.555, "highest_NQR_line_MHz": 0.161}, "O7": {"Vzz_1e21_V_per_m2": -1.38, "asymmetry": 0.34, "isotope": "17O", "quadrupole_coupling_size_MHz": 0.852, "highest_NQR_line_MHz": 0.25}, "O8": {"Vzz_1e21_V_per_m2": -1.76, "asymmetry": 0.96, "isotope": "17O", "quadrupole_coupling_size_MHz": 1.09, "highest_NQR_line_MHz": 0.289}}}, "structure": {"cell": {"a": 11.489, "c": 14.283}, "sites": [["Pb", "3a", 0, 0, 0], ["Pb", "3a", 0, 0, 0.4888], ["Pb", "9b", 0.0087, 0.5078, 0.9918], ["Pb", "9b", 0.1698, 0.3414, 0.8315], ["Zr", "3a", 0, 0, 0.7219], ["Zr", "9b", 0.1678, 0.3362, 0.5589], ["Ti", "3a", 0, 0, 0.2319], ["Ti", "9b", 0.0055, 0.5021, 0.7296], ["O", "9b", 0.0007, 0.7411, 0.4532], ["O", "9b", 0.0092, 0.2655, 0.9656], ["O", "9b", 0.0145, 0.7642, 0.9597], ["O", "9b", 0.0551, 0.8973, 0.6224], ["O", "9b", 0.0784, 0.1643, 0.1261], ["O", "9b", 0.0984, 0.4255, 0.1273], ["O", "9b", 0.164, 0.0874, 0.2912], ["O", "9b", 0.1784, 0.0735, 0.7905]], "relaxed_in": "r²SCAN", "starting_structure": "a calculated one from the Open Quantum Materials Database"}, "ground_state": {"method": "r²SCAN", "program": "dft", "energy_above_hull_meV_per_atom": 32, "magnetic_order": "none"}, "notes_on_the_results": {"notes": ["Where the asymmetry is near 1, Vzz's sign and axis say little.", "The remaining notes are on the crystal's structure and ground state.", "Another structure of this formula, one from the Materials Project in space group P4mm, lies 10 meV per atom below the crystal.", "The ground state's band edges weren't searched for again with spin–orbit coupling, so its gap with that may be too wide."]}, "run_times": {"this_property": ["r²SCAN single point with electric field gradients (40 atoms, 81 k-points): 31 s on 16 vCPUs (AMD EPYC)."]}}